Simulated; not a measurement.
{"formula": "Ba4PtAs", "space_group": "I4/mcm", "property": "orbital make-up of the electronic states", "method": {"name": "r²SCAN, with Löwdin's projections of the states", "program": "our DFT code", "known_error": "In our tests on 61 crystals, our DFT code and VASP agreed within 0.05 eV on a centre and 1 point on a share nine times in ten, but another choice of orbitals often changes a share by 10 to 60% of itself, and typically moves a centre by 0.1 eV, or by 0.3 for an early metal's d and 0.7 for a metal's p."}, "notes": ["Our DFT code projects the states on free atoms' orbitals, made orthogonal by Löwdin's method, and our own script averages over energy, so counts and shares are approximate.", "A shell's centre is the mean energy of the middle 80% of its filled states, over all its element's atoms, and its marks are the means around their 10% and 90% points. Its count includes its share of the bonds, so a formally empty shell has one too.", "Energies are from the Fermi level, and states are counted down to −12 eV, or −17 for Ba 5p, As 4s and As 4p. A shell may have gaps between its marks, so its centre is a mean and needn't be a level. Weight in a distant band can pull a mark far out, and the centre too.", "Densities of states are of both spins, and are converged to about 5%, except beside narrow peaks and in dips. Those at the Fermi level are averaged over about 0.1 eV, so beside a steep edge they take in its tail.", "The rest of the states lies in shells that aren't named, such as most elements' outer s, or in no orbital, as between the atoms. Most metals' empty p shells aren't projected on, so their neighbours' counts and shares take in part of that weight.", "The empty d shell of Ba is projected on for the shares, and not for the counts.", "The d shell of Ba is wide enough to take in part of the neighbours' states, so its weight at the Fermi level can be too high.", "These states are calculated without spin–orbit coupling, which would split Ba 5p and Pt 5d.", "The remaining notes are on the crystal's structure and ground state.", "r²SCAN can give a metal moments that are too large, or that the real one lacks, and can choose the wrong order."], "structure": {"cell": {"a": 7.805, "c": 15.665}, "sites": [["Ba", "16l", 0.2183, 0.7183, 0.1244], ["Pt", "4d", 0, 0.5, 0], ["As", "4a", 0, 0, 0.25]], "relaxed_in": "r²SCAN", "starting_structure": "a calculated one from the Alexandria database"}, "values": {"filled_shells": {"Ba 5p": {"electrons_per_atom": 6.0, "centre_eV": -14.37, "lower_mark_eV": -14.8, "upper_mark_eV": -14.0}, "Pt 5d": {"electrons_per_atom": 9.5, "centre_eV": -2.89, "lower_mark_eV": -3.1, "upper_mark_eV": -2.6}, "As 4s": {"electrons_per_atom": 1.8, "centre_eV": -10.05, "lower_mark_eV": -10.8, "upper_mark_eV": -9.8}, "As 4p": {"electrons_per_atom": 4.9, "centre_eV": -2.14, "lower_mark_eV": -2.7, "upper_mark_eV": -1.6}}, "states_at_the_fermi_level_per_eV_per_atom": 0.56, "mean_states_per_eV_per_atom_in_ranges_from_the_fermi_level": {"−1.5 to 0 eV": 0.33, "−0.3 to 0 eV": 0.8, "0 to 0.3 eV": 0.37, "0 to 1.5 eV": 0.92}, "shares_at_the_fermi_level_percent": {"Ba 5d": 64, "As 4p": 9, "Pt 5d": 3, "As 4s": 1, "the rest": 24}, "states_at_the_fermi_level_per_eV_per_atom_of_its_element": {"Ba 5d": 0.54, "Pt 5d": 0.086, "As 4s": 0.02, "As 4p": 0.29}}, "ground_state": {"method": "r²SCAN", "program": "our DFT code", "energy_above_hull_meV_per_atom": 76, "magnetic_order": "ferromagnetic"}, "notes_on_the_results": {"notes": ["Within 1.5 eV of the Fermi level the density of states, per eV and atom and averaged over about 0.1 eV, is highest (1.44) at +0.75 eV. Within 1.5 eV of the Fermi level it is lowest (0.013) at −1.35 eV."]}, "run_times": {"this_property": ["Our DFT code, r²SCAN single point with density of states, 2 runs (12 atoms, 5×5×5 k-mesh, 10×10×10 k-mesh for the density of states, spin-polarised): 2.1 to 2.5 min each on 16 vCPUs (Intel Xeon).", "Of these, the runs added for the analysis of the shells (methods run: r²SCAN) used 39 vCPU-minutes.", "Of these, the runs added for the analysis of the Fermi level (methods run: r²SCAN) used 34 vCPU-minutes.", "A calculation may also rest on runs that weren't added for it."]}}